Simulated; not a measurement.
{"formula": "Ca4LaO(BO3)3", "space_group": "Cm", "property": "electric field gradients and quadrupole couplings", "method": {"name": "r²SCAN", "program": "dft", "known_error": "In our tests on 74 crystals, 83 quadrupole couplings of various elements lay typically 10% from the measured ones, and within 25% four times in five, though small ones can be far off."}, "notes": ["The gradients are for atoms at rest. Vzz is the tensor's principal value of largest size. A coupling is the size of eQVzz/h, for the isotope's tabulated quadrupole moment Q (Stone, IAEA, INDC(NDS)-0833, 2021). A site's number counts its element's sites in the structure's order.", "The remaining notes are on the crystal's structure and ground state.", "The gap in r²SCAN is typically 20 to 30% too narrow, by our tests."], "caution": "Some of these results are doubtful; see the notes after them.", "values": {"sites": {"Ca1": {"Vzz_1e21_V_per_m2": 3.11, "asymmetry": 0.54, "isotope": "43Ca", "quadrupole_coupling_size_MHz": 3.07, "highest_NQR_line_MHz": 0.637}, "Ca2": {"Vzz_1e21_V_per_m2": -1.77, "asymmetry": 0.96, "isotope": "43Ca", "quadrupole_coupling_size_MHz": 1.75, "highest_NQR_line_MHz": 0.338}, "La": {"Vzz_1e21_V_per_m2": 12.6, "asymmetry": 0.84, "isotope": "139La", "quadrupole_coupling_size_MHz": 62.8, "highest_NQR_line_MHz": 12.4}, "B1": {"Vzz_1e21_V_per_m2": 2.73, "asymmetry": 0.04, "Vzz_axis": "along c", "isotope": "11B", "quadrupole_coupling_size_MHz": 2.67, "highest_NQR_line_MHz": 1.34}, "B2": {"Vzz_1e21_V_per_m2": 2.69, "asymmetry": 0.07, "Vzz_axis": "at 89° to its shortest bond (to O)", "isotope": "11B", "quadrupole_coupling_size_MHz": 2.64, "highest_NQR_line_MHz": 1.32}, "O1": {"Vzz_1e21_V_per_m2": -1.54, "asymmetry": 0.26, "isotope": "17O", "quadrupole_coupling_size_MHz": 0.95, "highest_NQR_line_MHz": 0.281}, "O2": {"Vzz_1e21_V_per_m2": 4.9, "asymmetry": 0.98, "isotope": "17O", "quadrupole_coupling_size_MHz": 3.03, "highest_NQR_line_MHz": 0.805}, "O3": {"Vzz_1e21_V_per_m2": -5.79, "asymmetry": 0.55, "isotope": "17O", "quadrupole_coupling_size_MHz": 3.59, "highest_NQR_line_MHz": 1.02}, "O4": {"Vzz_1e21_V_per_m2": -5.53, "asymmetry": 0.61, "isotope": "17O", "quadrupole_coupling_size_MHz": 3.43, "highest_NQR_line_MHz": 0.967}, "O5": {"Vzz_1e21_V_per_m2": -6.1, "asymmetry": 0.58, "isotope": "17O", "quadrupole_coupling_size_MHz": 3.78, "highest_NQR_line_MHz": 1.07}, "O6": {"Vzz_1e21_V_per_m2": -5.49, "asymmetry": 0.79, "isotope": "17O", "quadrupole_coupling_size_MHz": 3.4, "highest_NQR_line_MHz": 0.931}}}, "structure": {"cell": {"a": 8.147, "b": 16.047, "c": 3.628, "beta": 101.41}, "sites": [["Ca", "4b", 0, 0.1144, 0], ["Ca", "4b", 0.1287, 0.3186, 0.3379], ["La", "2a", 0.3533, 0, 0.6652], ["B", "2a", 0.7411, 0, 0.3764], ["B", "4b", 0.3129, 0.1958, 0.7577], ["O", "2a", 0.1734, 0, 0.0819], ["O", "2a", 0.5682, 0, 0.279], ["O", "4b", 0.1601, 0.1688, 0.5587], ["O", "4b", 0.3221, 0.2706, 0.9453], ["O", "4b", 0.326, 0.4252, 0.4247], ["O", "4b", 0.4554, 0.1485, 0.7629]], "relaxed_in": "r²SCAN", "starting_structure": "a measured one from the Crystallography Open Database"}, "ground_state": {"method": "r²SCAN", "program": "dft", "energy_above_hull_meV_per_atom": 1, "magnetic_order": "none"}, "notes_on_the_results": {"notes": ["By Löwdin's projections, B1's p orbital along the axis of Vzz holds 0.55 electrons, and the two across it 0.65 each on average; B2's p orbital along the axis of Vzz holds 0.56 electrons, and the two across it 0.65 each on average. These counts move charge from anions to cations, so they compare only between sites with like neighbours, and to about 0.03 electron. So small an imbalance says little about the gradient.", "Where the asymmetry is near 1, Vzz's sign and axis say little."]}, "run_times": {"this_property": ["r²SCAN single point with electric field gradients (18 atoms, 192 k-points): 8 s on 16 vCPUs (AMD EPYC).", "r²SCAN single point (18 atoms, 192 k-points): 8 s on 16 vCPUs (AMD EPYC).", "Together these used 4.3 vCPU-minutes."]}}